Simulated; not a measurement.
{"formula": "Sc4Pd2Zn5", "space_group": "P2/m", "property": "electric field gradients and quadrupole couplings", "method": {"name": "r²SCAN", "program": "our DFT code", "known_error": "In our tests on 74 crystals, 83 quadrupole couplings of various elements lay typically 10% from the measured ones, and within 25% four times in five, though small ones can be far off."}, "notes": ["The gradients are for atoms at rest. Vzz is the tensor's principal value of largest size. A coupling is the size of eQVzz/h, for the isotope's tabulated quadrupole moment Q (Stone, IAEA, INDC(NDS)-0833, 2021). A site's number counts its element's sites in the structure's order.", "The gradient at Pd is what is left of large parts that cancel. In our repeats of gradients over 0.3 × 10²¹ V/m² that passed our other checks, our DFT code's and VASP's sizes differed by over a quarter at 3 of 36 sites of Pd and 12 of 55 of Pt."], "caution": "Some of these results are doubtful; see the notes after them.", "structure": {"cell": {"a": 6.867, "b": 3.186, "c": 9.037, "beta": 93.28}, "sites": [["Sc", "2m", 0.242, 0, 0.5504], ["Sc", "2m", 0.3329, 0, 0.1238], ["Pd", "2n", 0.4364, 0.5, 0.3537], ["Zn", "1b", 0, 0.5, 0], ["Zn", "2n", 0.054, 0.5, 0.2948], ["Zn", "2n", 0.2922, 0.5, 0.8411]], "relaxed_in": "r²SCAN", "starting_structure": "a guess, made by putting other elements into a known structure and scaling its cell"}, "values": {"sites": {"Sc1": {"Vzz_1e21_V_per_m2": -1.12, "asymmetry": 0.4, "Vzz_axis": "at 41° to its shortest bond (to Pd)", "isotope": "45Sc", "quadrupole_coupling_size_MHz": 5.93, "highest_NQR_line_MHz": 1.25}, "Sc2": {"Vzz_1e21_V_per_m2": 2.49, "asymmetry": 0.25, "Vzz_axis": "at 89° to its shortest bond (to Pd)", "isotope": "45Sc", "quadrupole_coupling_size_MHz": 13.2, "highest_NQR_line_MHz": 2.82}, "Pd": {"Vzz_1e21_V_per_m2": 10.4, "asymmetry": 0.34, "isotope": "105Pd", "quadrupole_coupling_size_MHz": 167, "highest_NQR_line_MHz": 49.0}, "Zn1": {"Vzz_1e21_V_per_m2": 8.13, "asymmetry": 0.8, "isotope": "67Zn", "quadrupole_coupling_size_MHz": 24.0, "highest_NQR_line_MHz": 6.55}, "Zn2": {"Vzz_1e21_V_per_m2": 5.47, "asymmetry": 0.96, "isotope": "67Zn", "quadrupole_coupling_size_MHz": 16.1, "highest_NQR_line_MHz": 4.29}, "Zn3": {"Vzz_1e21_V_per_m2": 5.68, "asymmetry": 0.8, "isotope": "67Zn", "quadrupole_coupling_size_MHz": 16.8, "highest_NQR_line_MHz": 4.58}}}, "ground_state": {"method": "r²SCAN", "program": "our DFT code", "energy_above_hull_meV_per_atom": 111, "magnetic_order": "none"}, "notes_on_the_results": {"notes": ["At Pd, Zn1, Zn2 and Zn3, a coarser mesh of k-points may change the gradient by up to a quarter, or by 0.04 × 10²¹ V/m² where it is small.", "Where the asymmetry is near 1, Vzz's sign and axis say little."]}, "run_times": {"this_property": ["Our DFT code, r²SCAN single point with electric field gradients, 2 runs (11 atoms): 17 s (440 k-points) and 25 s (980 k-points) on 16 vCPUs (AMD EPYC)."]}}